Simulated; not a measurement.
{"formula": "Cs2RbAlH6", "space_group": "Fm-3m", "property": "refractive index and optical absorption", "method": {"name": "r²SCAN by independent particles, moved to HSE06's gap, without excitons, local fields, phonons or spin–orbit coupling", "program": "dft", "known_error": "In our tests on 54 crystals with direct gaps over 1.2 eV, it missed the refractive index measured below the gap by 3% on average, while Abbe numbers were about a quarter too high, and absorption near the edge was often only half the measured."}, "notes": ["The onsets share the error of HSE06's gap. In our tests on 150 semiconductors to which it gave 1 to 4 eV, HSE06 missed the measured gap by 0.3 eV on average, and was up to about 1 eV too narrow in ionic ones.", "The remaining notes are on the crystal's structure and ground state.", "The gap in r²SCAN is typically 20 to 30% too narrow, by our tests."], "structure": {"cell": {"a": 8.99}, "sites": [["Cs", "8c", 0.25, 0.25, 0.25], ["Rb", "4a", 0, 0, 0], ["Al", "4b", 0.5, 0.5, 0.5], ["H", "24e", 0.3027, 0, 0]], "relaxed_in": "r²SCAN", "starting_structure": "a calculated one from the Alexandria database"}, "values": {"refractive_index_at_long_wavelengths": 1.79, "electronic_permittivity": 3.2, "refractive_index_at_589_nm": 1.83, "abbe_number": 25, "onset_of_direct_absorption_at_1_per_μm_eV": 4.66, "onset_above_band_gap_eV": 0.8, "onset_of_direct_absorption_at_10_per_μm_eV": 5.06, "direct_absorption_at_589_nm_per_μm": 0, "efficiency_of_an_ideal_solar_cell_0.5_μm_thick_by_direct_absorption_percent": 0.0}, "ground_state": {"method": "r²SCAN", "program": "dft", "energy_above_hull_meV_per_atom": 0, "magnetic_order": "none"}, "notes_on_the_results": {"notes": ["Every transition is moved up by 0.53 eV, which makes the least direct gap 4.26 eV, as in HSE06. The band gap in HSE06 is 3.86 eV, and without phonons nothing is absorbed between the two.", "The transition across r²SCAN's least direct gap, at X, is forbidden or nearly so: its Kane energy 2|p|²/m is under 0.01 eV. The first transition at that point whose mean Kane energy is 1 eV or more lies 1.17 eV higher.", "Direct absorption that is under 1 per μm, but can still matter in a thick piece, begins at the least direct gap of 4.26 eV.", "Up to 11 eV, the mean ε₂, smoothed by 0.1 eV, has peaks of 5.8 at 7.0 eV, 4.1 at 8.0 eV and 1.6 at 9.9 eV."]}, "run_times": {"this_property": ["HSE06 single point with band energies (10 atoms, 3×3×3 k-mesh, bands at 4 k-points): 7 s on 16 vCPUs (AMD EPYC).", "r²SCAN single point with independent-particle optics (10 atoms, 5×5×5 k-mesh, 55 bands, k·p interpolation between the k-points): 15 s on 4 vCPUs (Intel Xeon).", "r²SCAN single point with independent-particle optics (10 atoms, 5×5×5 k-mesh, 1 k-point for the optics, 20 empty bands): 5 s on 4 vCPUs (Intel Xeon).", "Together these used 3.2 vCPU-minutes."]}}